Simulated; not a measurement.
{"formula": "Sr2YbTaO6", "space_group": "P2_1/c", "property": "band gap and magnetic moments under pressure", "method": {"name": "r²SCAN, from cells of slightly less and more volume with the shape and atoms relaxed, at 0 K", "program": "dft", "known_error": "In our tests of r²SCAN on nine mostly stiff crystals without moments, the gap's dE/d ln V was on average 1.0 eV from the measured one and its dE/dP 7 meV per GPa, though a soft crystal's error per GPa can be many times that, and those tests say nothing of a magnet's slopes."}, "notes": ["The slopes leave out spin–orbit coupling, which can change them.", "The remaining notes are on the crystal's structure and ground state.", "r²SCAN binds trivalent Yb too weakly, by about 0.6 eV for each Yb atom beyond its usual error, and divalent YbCl₂ by 0.4, in our tests against measurement. It also puts Yb's filled 4f levels too high, which narrows the gap of a compound of divalent Yb or closes it.", "Beside the open 4f shell of trivalent Ce, Eu or Yb, the gap in r²SCAN usually opens at the 4f levels, and was 4 to 8 times too narrow in our tests on five oxides.", "With spin–orbit coupling a gap in r²SCAN is usually too narrow, so it needn't be nearer the real one than the gap without.", "r²SCAN can choose the wrong magnetic order, or give one to a crystal that really has none."], "caution": "Some of these results are doubtful; see the notes after them.", "values": {"gap_slope_with_pressure_meV_per_GPa": null, "gap_slope_with_log_volume_eV": null, "least_direct_gap_slope_with_log_volume_eV": null, "log_moment_slope_with_log_volume": null, "hydrostatic_bulk_modulus_GPa": null}, "structure": {"cell": {"a": 5.789, "b": 5.831, "c": 10.049, "beta": 125.38}, "sites": [["Sr", "4e", 0.2427, 0.0326, 0.7499], ["Yb", "2a", 0, 0, 0], ["Ta", "2d", 0.5, 0, 0.5], ["O", "4e", 0.1897, 0.2025, 0.4618], ["O", "4e", 0.258, 0.7266, 0.4575], ["O", "4e", 0.3393, 0.0215, 0.2633]], "relaxed_in": "r²SCAN", "starting_structure": "a calculated one from the Materials Project"}, "ground_state": {"method": "r²SCAN", "program": "dft", "energy_above_hull_meV_per_atom": 0, "band_gap_eV": 1.01, "band_gap_with_spin_orbit_eV": 0.82, "magnetic_order": "antiferromagnetic", "kind_of_order_is_decided_in_this_method": false}, "notes_on_the_results": {"notes": ["Under pressure the cell's shape doesn't follow smoothly, so the numbers that follow may be far off, and don't count as results. With 2% less and more volume (steps of 0.02 in ln V), and the shape and atoms relaxed, in the same magnetic order, the pressure changes by +3.25 and −3.00 GPa, which is a bulk modulus of 156 GPa. Each 1% of volume changes a by 0.40%, b by 0.29% and c by 0.31%, and the angles too. The r²SCAN gap changes by +15 meV when squeezed and by −50 meV when stretched. Those make no single slope, as the bottom of the conduction bands moves to another k-point when stretched. The squeezed side alone gives a dE/d ln V of −0.73 eV and the stretched side −2.52, and neither counts as a result. The least direct gap changes by +16 meV when squeezed and by −20 meV when stretched, so its dE/d ln V is −0.90 eV and its dE/dP is 5.8 meV per GPa. The integral of the spin density's size, which is 0.10 μB per atom, changes by +0.02% when squeezed and by −0.25% when stretched, so d ln m/d ln V is −0.07.", "Its elastic constants didn't settle whether the structure is mechanically stable, and these results are for it with its symmetry kept.", "The remaining notes are on the crystal's structure and ground state.", "Learned potentials relaxed some other structures of this formula and put them higher, and DFT didn't calculate them, so one may still be lower.", "The magnetic order is undecided, since the states that were compared may fill their orbitals differently.", "The ground state's band edges weren't searched for again with spin–orbit coupling, so its gap with that may be too wide."]}, "run_times": {"this_property": ["r²SCAN relaxation in a fixed cell, 4 runs (40 atoms, 80 k-points, spin-polarised): from 13 min (3 steps) to 21 min (6 steps) on 16 vCPUs (AMD EPYC), summing to 67 min.", "r²SCAN relaxation in a fixed cell, 5 runs (40 atoms, 80 k-points, spin-polarised): from 13 min (6 steps) to 26 min (8 steps) on 32 vCPUs (AMD EPYC), summing to 93 min.", "r²SCAN relaxation in a fixed cell, with its SCF unconverged, 5 runs (40 atoms, 80 k-points, spin-polarised): 7.3 to 10 min each on 16 vCPUs (AMD EPYC), summing to 43 min.", "r²SCAN single point with band energies, 3 runs (40 atoms, 80 k-points, spin-polarised): from 15 min to 16 min (both of those: bands at 40 k-points) on 16 vCPUs (AMD EPYC), summing to 47 min.", "Together these used 92 vCPU-hours."]}}